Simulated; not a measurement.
{"property": "capture of carriers at a defect's level", "host": "wurtzite AlN", "formula": "AlN", "space_group": "P6_3mc", "defect": "Hf on a site of Al next to S on a site of N", "symbol": "Hf_Al–S_N", "level": "(+1/0)", "series": ["Capture at the levels of Hf_Al–S_N in wurtzite AlN", "Capture at the (+1/0) level of Hf_Al in wurtzite AlN, alone and with a neighbouring defect", "Capture at the (+1/0) level of S_N in wurtzite AlN, alone and with a neighbouring defect"], "method": "Every value is calculated by DFT, and not measured, in our plane-wave PAW DFT code. Each is under its method's name: the screened hybrid HSE06; DD-r²SCAN, which is r²SCAN with a share of 1/ε∞ = 0.236 of unscreened exact exchange; the middle-range hybrid HISS; or plain r²SCAN, whose gap is too narrow. The cell has 160 sites, on r²SCAN's lattice, with one mean-value k-point and smooth cutoffs centred on 480 eV (HSE06 and HISS) and 510 eV (DD-r²SCAN and r²SCAN). Each charge's start came from a search of many sites, shapes and spins in r²SCAN and HSE06, on an earlier build. HSE06 relaxed those starts. To find two states that a downhill path joins, one charge's structure is then given the other charge and relaxed. Each method relaxed both states at those spins, and followed each along the line through the minima, with closed shells kept unpolarised. Lower electronic states were searched for at both minima's structures, and not at the other points. The points take a looser SCF tolerance than the default, which moved a test's energy by under 0.2 meV. Where the carrier leaves its orbital on the defect, the difference of the two curves is extended as a straight line. Levels have Kumagai and Oba's correction (Phys. Rev. B 89, 195205), and count from that method's own band edges. The ions beyond the cell are added, as a second vibration that a point charge displaces, to the relaxation energies, Huang–Rhys factors, light, barriers and cross-sections. Cross-sections follow Alkauskas, Yan and Van de Walle (Phys. Rev. B 90, 075202), on each method's anharmonic curves. All take HSE06's electron–phonon coupling with the bands within 26 meV of the edge, uncorrected for the cell's charge, and a point charge's Sommerfeld factor at HSE06's harmonic mean mass. That analysis is by our own code. There is no spin–orbit coupling, dispersion term, vibrational entropy or narrowing of the gap by vibrations.", "lab_check": {"result": "This kind missed most of the marks that were set before it was compared with measurements. Only its levels passed. The figures are HSE06's, mostly for Si, Ge and GaN, and no gate oxide or silicon nitride was checked.", "levels": "Passed in HSE06 and DD-r²SCAN, and missed in the other two. 55 of 57 were found, and missed by 0.13 eV on average (10% of the gap), and by up to 0.67. DD-r²SCAN's missed by 0.13, HISS's by 0.18 and r²SCAN's by 0.28. Differences within a host missed by 0.14 eV, which is 90% of their mean size, though those over 0.2 eV had the right sign in 93% of pairs. The only three in oxides (Ga₂O₃ and ZnO) were all about 0.4 eV too shallow (34 to 71% of their depth). HSE06's gaps of GaN and AlN are 8% too narrow, and the other hybrids' 5 to 16% too wide. Oxides' gaps may be further off.", "relaxation_energies": "Missed. 20 were too large by 0.17 eV on average (53% of the measured mean), as an offset and not a factor, and the other hybrids' were larger still. In GaN about 0.07 eV of that comes from how the measured ones are defined. Changes within a host were good to 28%, and those over 0.1 eV had the right sign in 96% of pairs. Ten phonon energies were 37% too low, largely as they leave out the ions beyond the cell.", "light": "Missed. All 16 energies were too low, by 0.45 eV on average (17%; DD-r²SCAN's missed by 12% and HISS's by 11%) and by up to 1.3 in ZnO, though changes over 0.2 eV within a host all had the right sign. Ten widths in GaN were within 11% on average, but their order was unreliable.", "cross_sections": "Missed badly. 30 of 44 got a value. The 16 that release under three times their relaxation energy were off by a median factor of 10, and by up to 10⁵. The other 14 were off by a median factor of about 6,000, and by up to 10¹⁰ or more, nearly all too low, as were all 7 at attractive centres.", "barriers": "Missed. The cross-sections' own had a value for only 11, which missed by 0.02 eV on average, or as much as their size. Of the 16 classical barriers on the curves, 8 were under 0.1 eV, and the rest were 0.12 to 2.3 eV. So a high barrier or a small cross-section here doesn't show that the real capture is slow."}, "known_error": "A random sample, of 69 levels of 25 defects, was repeated in HSE06 in a cell about twice as large, at one k-point. In gaps over 2 eV the levels moved by 0.3% of the gap on average, the relaxation energies by 1.5% of their mean and the barriers by 5% of theirs. In narrower gaps those were 1.3%, 7% and 27%, the last mostly in a few cases. Cross-sections typically moved under twofold, but at worst by over 10⁵ (in Ge). By the later, fuller set of those repeats, about one in nine distances between the minima, and one in seven Huang–Rhys factors, moved by 10% or more. Searching 26 crossings in all coordinates changed their barriers by about 20% of their mean, and lowered 5 by over 0.1 eV. In a small cell, VASP's HSE06 repeated 172 sums of the two relaxation energies to 0.3% of their mean in the wider gaps, and to 0.5% in the narrower. In one more it ended in another electronic state, and was 55% higher. A barrier that rests on an extended curve is rough. Searching 61 defects again, with three times the random moves, found a lower state at 7 of their 183 stable charges (4%).", "definitions": "Q is the mass-weighted distance along the straight line from the higher charge's minimum (x = 0) to the lower's (x = 1). A charge's relaxation energy is its energy at the other's structure above its own minimum. Its phonon energy is from the cell's curvature along Q about that minimum, and its Huang–Rhys factor counts the phonons in its relaxation. A barrier on the curves is the least classical energy at which the two states meet, with the carrier at its band's edge. Tunnelling or a crossing off the line can make a real activation energy far lower, and a repulsive centre's field adds to it. Marcus's is (released − λ)²/4λ, for the mean relaxation energy λ, where the two are within twofold. A capture is inverted if it releases more than the final charge's relaxation energy. Light's energies are vertical ones, between the level and that band's edge. They're given where they lie in the gap and both charges keep the carrier on the defect, and don't show that it glows. A width is at half height, for a Gaussian. It takes one vibration along the line for all those in the cell, and so is narrower than they would give wherever soft and stiff ones both take part. A cross-section is for direct capture by many phonons alone, into one final structure, and is the coefficient over √(3kT/m), with the density-of-states mass. It leaves out capture through excited or hydrogen-like states, other vibrations, Auger capture and light, so a real one can be far larger. The carrier is taken to be in its band, though many oxides trap holes by themselves. A host's atom between the sites, with an empty site beside it, has sometimes just swung aside by about 1 Å, with its bonds whole. A small v is a vacancy.", "notes_with_values_in_HSE06_unless_they_name_another_method": ["Some of these results are doubtful; see the notes after them."], "band_gap_eV": {"HSE06": 5.59, "DD-r²SCAN": 6.65, "HISS": 6.62, "r²SCAN": 4.91}, "level_above_valence_band_eV": {"HSE06": 4.6, "DD-r²SCAN": 5.19, "HISS": 5.21, "r²SCAN": 4.06}, "distance_between_the_minima_u½Å": {"HSE06": 1.5, "DD-r²SCAN": 1.54, "HISS": 1.5, "r²SCAN": 1.53}, "longest_move_of_an_atom_Å": {"HSE06": 0.09, "DD-r²SCAN": 0.1, "HISS": 0.09, "r²SCAN": 0.1}, "part_of_each_relaxation_energy_from_ions_beyond_the_cell_eV": 0.2, "states": [{"charge": 1, "net_spin_μB": 1, "structure_in_HSE06": "One S lies on a 4-fold site of N, with 3 Al at 2.21 Å and 1 Hf at 2.41 Å. One Hf lies 0.56 Å from a 4-fold site of Al, with 4 N at 2.03 to 2.41 Å and 1 S at 2.41 Å. Those two atoms are 2.41 Å apart.", "relaxation_energy_eV": {"HSE06": 0.57, "DD-r²SCAN": 0.58, "HISS": 0.59, "r²SCAN": 0.54}, "phonon_energy_meV": {"HSE06": 37, "DD-r²SCAN": 38, "HISS": 39, "r²SCAN": 36}, "Huang_Rhys_factor": {"HSE06": 12.0, "DD-r²SCAN": 12.0, "HISS": 12.0, "r²SCAN": 11.0}}, {"charge": 0, "net_spin_μB": 2, "structure_in_HSE06": "One S lies on a 4-fold site of N, with 3 Al at 2.19 Å and 1 Hf at 2.40 Å. One Hf lies 0.56 Å from a 4-fold site of Al, with 4 N at 2.10 to 2.45 Å and 1 S at 2.40 Å. Those two atoms are 2.40 Å apart.", "relaxation_energy_eV": {"HSE06": 0.54, "DD-r²SCAN": 0.57, "HISS": 0.58, "r²SCAN": 0.53}, "phonon_energy_meV": {"HSE06": 36, "DD-r²SCAN": 36, "HISS": 38, "r²SCAN": 34}, "Huang_Rhys_factor": {"HSE06": 11.0, "DD-r²SCAN": 12.0, "HISS": 12.0, "r²SCAN": 11.0}}], "electron_capture": {"reaction": "Hf_Al–S_N(+1) + e⁻ → Hf_Al–S_N(0)", "centre": "attractive", "energy_released_eV": {"HSE06": 0.99, "DD-r²SCAN": 1.45, "HISS": 1.41, "r²SCAN": 0.85}, "barrier_on_the_curves_eV": {"r²SCAN": 0.05}, "Marcus's_barrier_eV": {"HSE06": 0.09, "DD-r²SCAN": 0.33, "HISS": 0.29, "r²SCAN": 0.04}, "emitted_light_eV": {"HSE06": 0.45, "DD-r²SCAN": 0.88, "HISS": 0.83, "r²SCAN": 0.32}, "its_width_at_0_K_eV": {"DD-r²SCAN": 0.45, "HISS": 0.45}, "absorbed_light_that_frees_the_carrier_eV": {"HSE06": 1.56, "DD-r²SCAN": 2.04, "HISS": 2.0, "r²SCAN": 1.39}, "doubts_on_the_cross_section": "The coupling is that of one of several orbitals of nearly the same energy, so the carrier's own may differ. With the coupling at Hf_Al–S_N(+1) instead, HSE06 gives 1.1e-17 cm². An attractive centre often captures much faster through its hydrogen-like states.", "direct_multiphonon_cross_section_at_300_K_cm²": {"HSE06": 1.1e-15, "DD-r²SCAN": 1.6e-17, "HISS": 3e-17, "r²SCAN": 2.6e-15}, "its_range_among_the_hybrids_in_decades": 1.8, "in_HSE06": {"coupling_eV_per_u½Å": 0.013, "coupling_taken_at": "Hf_Al–S_N(0)", "Sommerfeld_factor_at_300_K": 11.0, "coefficient_at_300_K_cm³_per_s": 2.2e-08, "cross_section_cm²": {"150 K": 1.6e-15, "450 K": 9.4e-16}, "its_activation_energy_near_300_K_eV": -0.01}}, "hole_capture": {"reaction": "Hf_Al–S_N(0) + h⁺ → Hf_Al–S_N(+1)", "centre": "neutral", "energy_released_eV": {"HSE06": 4.6, "DD-r²SCAN": 5.19, "HISS": 5.21, "r²SCAN": 4.06}, "barrier_rests_on_an_extended_curve_in": "HSE06, DD-r²SCAN, HISS and r²SCAN", "barrier_on_the_curves_eV": {"HSE06": "over 2.5", "DD-r²SCAN": "over 2.5", "HISS": "over 2.5", "r²SCAN": "over 2.5"}, "Marcus's_barrier_eV": {"HSE06": "over 2.5", "DD-r²SCAN": "over 2.5", "HISS": "over 2.5", "r²SCAN": "over 2.5"}, "emitted_light_eV": {"HSE06": 4.04, "DD-r²SCAN": 4.61, "HISS": 4.62, "r²SCAN": 3.51}, "its_width_at_0_K_eV": {"HSE06": 0.45}, "absorbed_light_that_frees_the_carrier_eV": {"HSE06": 5.15, "DD-r²SCAN": 5.77, "HISS": 5.79, "r²SCAN": 4.59}, "doubts_on_the_cross_section": "In HSE06 the capture releases over three times its relaxation energy, where one vibration gives far too little, and other routes usually take over. The coupling along the line is very weak, as it is where symmetry forbids it, so other vibrations, or a band just past the edge, may carry the capture.", "direct_multiphonon_cross_section_at_300_K_cm²": {"HSE06": "under 1e-24", "DD-r²SCAN": "under 1e-24", "HISS": "under 1e-24", "r²SCAN": "under 1e-24"}, "in_HSE06": {"coupling_eV_per_u½Å": 0.0003, "coupling_taken_at": "Hf_Al–S_N(+1)", "Sommerfeld_factor_at_300_K": 1.0}}, "agreement_between_methods": {"the_level_lies": {"in the gap's upper half": "HSE06, DD-r²SCAN, HISS and r²SCAN"}, "the_lower_barrier_on_the_curves_is": {"the electron's": "HSE06, DD-r²SCAN, HISS and r²SCAN"}, "the_electron's_capture_is": {"inverted": "HSE06, DD-r²SCAN, HISS and r²SCAN"}, "the_hole's_capture_is": {"inverted": "HSE06, DD-r²SCAN, HISS and r²SCAN"}, "range_of_λ_among_the_hybrids_as_percent_of_its_mean": 6}, "atoms_in_HSE06": {"orbital_that_takes_the_carrier": "By Löwdin's projections at x = 0.5 and one k-point, which can make like atoms differ, it has 62% on Hf1 (mostly d), and 3% on the half of the atoms that is furthest from the defect.", "bonds_and_near_distances_that_change_most_Å_from_+1_to_0": ["N1–Hf1 2.028 → 2.099", "N2–Hf1 2.029 → 2.098", "N4–Al6 1.982 → 1.934", "N4–Hf1 2.407 → 2.454", "Al4–N1 1.873 → 1.839", "Al5–N2 1.872 → 1.839"], "columns": "atom | place at x = 0, in Å from the defect's middle | move to x = 1, in Å | moments at x = 0 and 1, in μB | Bader charges likewise", "nearest_atoms": ["S1 | 0.00 0.05 1.21 | 0.00 -0.01 -0.02 | 0.08 0.17 | -1.68 -1.79", "Hf1 | 0.00 -0.05 -1.21 | 0.00 0.09 0.00 | 0.49 0.89 | 2.01 1.71", "N1 | -1.80 -0.97 -1.37 | -0.01 -0.04 0.00 | 0.02 0.05 | -2.31 -2.38", "N2 | 1.80 -0.97 -1.37 | 0.01 -0.04 0.00 | 0.02 0.05 | -2.31 -2.38", "N3 | 0.00 2.06 -1.33 | 0.00 0.08 -0.04 | 0.04 0.05 | -2.34 -2.38", "Al1 | 1.80 -1.00 1.94 | -0.02 0.01 0.00 | 0.01 0.04 | 2.46 2.46", "Al2 | 0.00 2.13 1.94 | 0.00 -0.03 0.00 | 0.02 0.04 | 2.46 2.46", "Al3 | -1.80 -1.00 1.94 | 0.02 0.01 0.00 | 0.01 0.04 | 2.46 2.46", "N4 | 0.00 0.04 -3.61 | 0.00 0.00 -0.05 | 0.02 0.04 | -2.45 -2.50", "Al4 | -1.59 -2.69 -0.65 | 0.00 0.00 0.00 | 0.03 0.04 | 2.48 2.48", "Al5 | 1.59 -2.69 -0.66 | 0.00 0.00 0.00 | 0.03 0.04 | 2.48 2.48", "Al6 | 0.00 0.04 -5.59 | 0.00 -0.01 0.00 | 0.01 0.01 | 2.48 2.48"]}, "curves_in_HSE06": {"columns": "x | Q in u½Å | the cell's energy in eV above its own minimum, of Hf_Al–S_N(+1) | of Hf_Al–S_N(0). Brackets mark a point that the curve leaves out, as one charge's electrons are changing their state there or before it, and a dash one that wasn't obtained.", "points": ["-2.61 | -3.90 | 2.598 | –", "-1.92 | -2.87 | 1.401 | (2.618)", "-1.26 | -1.89 | 0.603 | 1.738", "-0.62 | -0.92 | 0.142 | 0.896", "0.00 | 0.00 | 0.000 | 0.343", "0.25 | 0.37 | 0.023 | 0.193", "0.50 | 0.75 | 0.092 | 0.086", "0.75 | 1.12 | 0.207 | 0.021", "1.00 | 1.50 | 0.366 | 0.000", "1.64 | 2.45 | (0.746) | 0.139", "2.33 | 3.48 | – | 0.597", "3.04 | 4.55 | – | 1.395", "3.81 | 5.69 | – | 2.590"]}, "host_crystal": {"primitive_cell_Å": ["3.1071 0.0000 0.0000", "-1.5536 2.6908 0.0000", "0.0000 0.0000 4.9789"], "supercell_matrix": [[-4, 0, 0], [1, -2, 2], [2, 5, 0]], "nearest_image_Å": 12.4, "means_over_directions_in_r²SCAN": {"optical_permittivity": 4.24, "static_permittivity": 8.23, "mean_longitudinal_optical_phonon_meV": 113}, "masses_of_one_band_and_valley_in_HSE06": {"electron": {"density_of_states": 0.3, "harmonic_mean": 0.3}, "hole": {"density_of_states": 1.6, "harmonic_mean": 0.64}}}, "notes_on_the_results": {"notes_with_values_in_HSE06_unless_they_name_another_method": ["In DD-r²SCAN, HISS and r²SCAN the carrier changes its orbital on the defect between the minima. The curves keep to one orbital, so barriers beyond that change are less sure."]}, "run_times": ["HSE06 relaxation and search for lower electronic states in our DFT code, 3 runs (160 atoms): 26 to 36 s each on one H100.", "HSE06 in our DFT code: both charges' relaxations, the points of both curves, and the searches for lower electronic states (160 atoms): 245 s on one H100.", "HSE06 relaxation of the perfect supercell, and band edges in the primitive cell, in our DFT code (160 atoms): 16 s on one H200.", "HSE06 electron–phonon couplings with the band edges in our DFT code (160 atoms): 126 s on one H100.", "DD-r²SCAN in our DFT code: both charges' relaxations, the points of both curves, and the searches for lower electronic states (160 atoms): 268 s on one H100.", "DD-r²SCAN relaxation of the perfect supercell, and band edges in the primitive cell, in our DFT code (160 atoms): 17 s on one H200.", "HISS in our DFT code: both charges' relaxations, the points of both curves, and the searches for lower electronic states (160 atoms): 337 s on one H100.", "HISS relaxation of the perfect supercell, and band edges in the primitive cell, in our DFT code (160 atoms): 34 s on one H200.", "r²SCAN in our DFT code: both charges' relaxations, the points of both curves, and the searches for lower electronic states (160 atoms): 905 s on 32 vCPUs (AMD EPYC 9755).", "r²SCAN relaxation of the perfect supercell, and band edges in the primitive cell, in our DFT code (160 atoms): 12 s on one H200."]}